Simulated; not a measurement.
{"material": "TiPt₃ on BP(001)", "family": "metallic compounds on III–V and II–VI semiconductors", "design": {"semiconductor": "BP", "face": "(001)", "contact": "TiPt3"}, "name": "TiPt₃ on BP(001)", "semiconductor": "BP", "semiconductor_face": "(001)", "contact": "TiPt3", "contact_structure": "relaxed from COD 1539263", "contact_space_group": "Pm-3m", "spin": "none, so any magnetic order is left out", "terminating_element": null, "segregated_element": null, "method": "Periodic cells of alternating semiconductor and contact, each with two interfaces and its own orientation of the contact, which takes the strain. The learned potential PET-MAD chose each cell's endings and arrangement. Our DFT code then relaxed all but the semiconductor's middle in r²SCAN (PAW, 480 eV). A barrier joins r²SCAN's Fermi level to the bulk's HSE06 band edges through the electrostatic potential in that middle, with spin–orbit coupling in the valence edge. It and the interface energy are means of the cell's two interfaces. The interface energy is against the bulk semiconductor and the strained contact, whose strain energy is the learned potential's, at the chemical potentials given, and against the pure element for any added atoms. A relaxation has settled once its forces are under 0.12 eV/Å and the next step promises under 0.03 eV, or once they are under 0.35 eV/Å and two steps have gained under 0.03 eV.", "check_against_measurements": {"summary": "This method failed its comparison with measurements on such contacts. Against 47 published barriers of cleanly laid contacts on III–V crystals, nearly all pure metals and two on an antimony-covered face, it was 0.30 eV off (root mean square), and 0.19 eV too low on average. The difference between two contacts on one crystal was 0.22 eV off, which is worse than the 0.17 eV of predicting none, though the difference between two semiconductors under one metal did beat that. These compounds, the ordered alloys and interface energies are unchecked. So these values are this method's, and aren't known to be a real contact's.", "properties": {}}, "notes": ["with one cell, the barrier is that of the arrangement found, and another search could give a different one", "every interface is clean and at 0 K; the search lets the outer 3 to 4 Å of each crystal mix, which for a reactive metal can take up most or all of the contact, as that may be only 11 Å thick", "the search is short and can miss the lowest arrangement, and the barriers have no image lowering or band bending", "the k-mesh is shifted to leave out the zone's centre, so states at a band's very edge aren't sampled; a negative barrier means that the Fermi level lies in the band, and its size is rough", "VASP supplied the band edges' small steps from the k-mesh to the true extrema, and the spin–orbit shift"], "caution": "Some of these results are doubtful; see the notes after them.", "electron_barrier_eV": 1.19, "hole_barrier_eV": 0.76, "hse06_band_gap_eV": 1.95, "interface_energy_J_per_m2": 1.3, "values_are": "means over the cells", "cells_without_a_result": 0, "barrier_standard_error_eV": 0.14, "barrier_standard_error_is": "from the 0.14 eV by which such a contact's cells usually scatter", "chemical_potentials_against_the_elements_eV": {"B": -0.48, "P": -0.48, "Ti": -1.84, "Pt": -0.61}, "cells": [{"contact_face": "(110)", "contact_strains_percent": [0.1, -5.6], "area_angstrom2": 61.6, "formula": "B54P61Pt40Ti12", "electron_barrier_eV": 1.19, "hole_barrier_eV": 0.76, "interface_energy_J_per_m2": 1.3, "rough_electron_barriers_at_the_semiconductors_upper_and_lower_faces_from_the_field_in_its_middle_eV": [1.09, 1.29], "k_mesh": [4, 4, 1], "largest_force_eV_per_angstrom": 0.072, "relaxation_settled": true, "thickest_mixed_layer_angstrom": 1.2, "contact_atoms": 52, "contact_atoms_over_3.6_angstrom_from_the_semiconductors": 32, "structure_from_the_learned_potential": {"lattice_angstrom": [[6.409, 0.0, 0.0], [0.0, 9.614, 0.0], [2.153, 3.63, 35.646]], "species": ["Pt", "Pt", "Pt", "Pt", "Pt", "Pt", "Pt", "Pt", "Ti", "Ti", "Ti", "Pt", "Pt", "Pt", "Pt", "Pt", "Pt", "P", "P", "P", "P", "P", "P", "B", "B", "B", "B", "B", "B", "P", "P", "P", "P", "P", "P", "B", "B", "B", "B", "B", "B", "P", "P", "P", "P", "P", "P", "B", "B", "B", "B", "B", "B", "P", "P", "P", "P", "P", "P", "B", "B", "B", "B", "B", "B", "P", "P", "P", "P", "P", "P", "B", "B", "B", "B", "B", "B", "P", "P", "P", "P", "P", "P", "B", "B", "B", "B", "B", "B", "P", "P", "P", "P", "P", "P", "B", "B", "B", "B", "B", "B", "P", "P", "P", "P", "P", "P", "B", "B", "B", "B", "B", "B", "P", "P", "P", "P", "P", "P", "B", "B", "B", "B", "B", "B", "P", "P", "P", "P", "P", "P", "Pt", "Pt", "Pt", "Pt", "Pt", "Pt", "P", "Ti", "Ti", "Ti", "Pt", "Pt", "Pt", "Pt", "Pt", "Pt", "Pt", "Pt", "Pt", "Pt", "Pt", "Ti", "Ti", "Ti", "Pt", "Pt", "Pt", "Pt", "Pt", "Pt", "Pt", "Pt", "Pt", "Ti", "Ti", "Ti"], "cartesian_positions_angstrom": [[4.998, 2.31, -14.92], [4.996, 7.287, -14.897], [2.948, 5.588, -14.879], [0.716, 3.954, -14.829], [0.678, 8.911, -14.669], [2.951, 0.632, -14.458], [0.732, 6.372, -13.719], [2.936, 3.246, -13.602], [0.551, 1.607, -13.455], [2.907, 7.869, -13.345], [5.134, 4.559, -13.238], [5.079, 9.358, -12.76], [4.943, 6.766, -12.162], [4.828, 2.262, -11.914], [1.516, 4.711, -11.822], [1.039, 8.096, -11.705], [2.163, 1.565, -11.655], [4.853, 0.216, -10.415], [1.529, 6.36, -10.261], [1.636, 3.225, -10.162], [1.615, 9.618, -10.16], [4.763, 5.91, -10.122], [4.836, 3.6, -10.099], [3.274, 9.599, -9.164], [6.38, 0.057, -9.14], [3.15, 6.341, -9.099], [6.381, 6.34, -9.064], [0.027, 3.245, -9.028], [3.221, 3.258, -9.02], [3.238, 7.994, -8.015], [6.373, 8.017, -8.011], [3.237, 1.593, -7.973], [6.396, 1.616, -7.949], [3.159, 4.814, -7.863], [0.04, 4.809, -7.858], [1.602, 8.015, -6.873], [1.612, 1.6, -6.831], [4.807, 8.005, -6.828], [4.809, 1.6, -6.802], [4.804, 4.811, -6.776], [1.601, 4.811, -6.719], [1.605, 3.187, -5.651], [1.605, 6.438, -5.664], [1.605, -0.007, -5.701], [4.803, 3.199, -5.66], [4.812, 6.42, -5.665], [4.806, -0.008, -5.683], [3.203, -0.003, -4.546], [3.206, 3.199, -4.523], [3.208, 6.42, -4.531], [6.412, -0.004, -4.548], [6.407, 3.198, -4.527], [6.412, 6.42, -4.53], [3.205, 1.602, -3.399], [3.205, 4.807, -3.399], [3.205, 8.012, -3.399], [6.409, 1.602, -3.399], [6.409, 4.807, -3.399], [6.409, 8.012, -3.399], [4.807, 8.012, -2.266], [4.807, 1.602, -2.266], [4.807, 4.807, -2.266], [1.602, 8.012, -2.266], [1.602, 1.602, -2.266], [1.602, 4.807, -2.266], [4.807, 9.614, -1.133], [4.807, 3.205, -1.133], [4.807, 6.409, -1.133], [1.602, 9.614, -1.133], [1.602, 3.205, -1.133], [1.602, 6.409, -1.133], [0.0, 6.409, 0.0], [0.0, 0.0, 0.0], [0.0, 3.205, 0.0], [3.205, 6.409, 0.0], [3.205, 0.0, 0.0], [3.205, 3.205, 0.0], [0.0, 8.012, 1.133], [0.0, 1.602, 1.133], [0.0, 4.807, 1.133], [3.205, 8.012, 1.133], [3.205, 1.602, 1.133], [3.205, 4.807, 1.133], [1.602, 4.807, 2.266], [1.602, 8.012, 2.266], [1.602, 1.602, 2.266], [4.807, 4.807, 2.266], [4.807, 8.012, 2.266], [4.807, 1.602, 2.266], [1.602, 6.409, 3.399], [1.602, 0.0, 3.399], [1.602, 3.205, 3.399], [4.807, 6.409, 3.399], [4.807, 0.0, 3.399], [4.807, 3.205, 3.399], [3.192, 3.199, 4.53], [3.193, 6.408, 4.533], [3.196, -0.0, 4.532], [0.013, 3.203, 4.537], [0.012, 6.416, 4.538], [0.008, 0.002, 4.539], [3.186, 4.799, 5.66], [3.18, 8.013, 5.666], [3.19, 1.599, 5.669], [0.023, 4.809, 5.666], [0.01, 8.018, 5.684], [0.019, 1.601, 5.68], [4.807, 4.802, 6.735], [4.785, 8.009, 6.763], [4.803, 1.616, 6.766], [1.614, 1.585, 6.857], [1.611, 4.801, 6.854], [1.606, 8.024, 6.862], [4.774, 6.382, 7.85], [4.793, 0.008, 7.866], [4.813, 3.233, 7.874], [1.602, 6.42, 8.008], [1.624, 3.178, 8.007], [1.615, 0.001, 8.063], [6.312, 6.377, 9.022], [6.371, 3.172, 9.064], [6.324, 9.605, 9.072], [3.283, 3.228, 9.086], [3.265, 6.415, 9.104], [3.296, 0.026, 9.148], [5.989, 7.958, 10.109], [6.293, 4.778, 10.144], [3.685, 8.008, 10.188], [6.025, 1.586, 10.181], [3.664, 1.671, 10.225], [3.265, 4.819, 10.278], [1.435, 5.189, 11.675], [4.929, 4.57, 11.997], [0.613, 7.814, 12.145], [2.91, 2.595, 12.247], [0.563, 1.21, 12.283], [3.248, 7.872, 12.426], [5.303, 9.233, 12.896], [0.766, 3.534, 13.564], [5.26, 6.662, 13.592], [2.74, 0.436, 13.638], [2.989, 5.315, 13.788], [4.953, 1.952, 13.831], [0.783, 6.068, 15.054], [5.132, 4.389, 14.999], [2.859, 2.89, 15.091], [2.866, 7.702, 15.085], [0.782, 1.216, 15.098], [5.115, 9.139, 15.175], [5.06, 6.772, 16.511], [0.764, 3.637, 16.553], [2.895, 0.436, 16.516], [2.924, 5.22, 16.499], [5.016, 2.024, 16.569], [0.803, 8.39, 16.505], [5.042, 4.416, 17.945], [0.74, 1.248, 17.946], [2.938, 7.593, 17.937], [2.896, 2.839, 17.966], [5.042, 9.24, 17.943], [0.801, 5.993, 17.962], [2.976, 5.193, 19.45], [4.986, 2.068, 19.44], [0.791, 8.431, 19.321], [0.746, 3.603, 19.457], [2.912, 0.423, 19.322], [5.05, 6.804, 19.359]]}, "structure_relaxed_in_r2scan": {"lattice_angstrom": [[6.409, 0.0, 0.0], [0.0, 9.614, 0.0], [2.162, 3.651, 35.633]], "species": ["Pt", "Pt", "Pt", "Pt", "Pt", "Pt", "Pt", "Pt", "Ti", "Ti", "Ti", "Pt", "Pt", "Pt", "Pt", "Pt", "Pt", "P", "P", "P", "P", "P", "P", "B", "B", "B", "B", "B", "B", "P", "P", "P", "P", "P", "P", "B", "B", "B", "B", "B", "B", "P", "P", "P", "P", "P", "P", "B", "B", "B", "B", "B", "B", "P", "P", "P", "P", "P", "P", "B", "B", "B", "B", "B", "B", "P", "P", "P", "P", "P", "P", "B", "B", "B", "B", "B", "B", "P", "P", "P", "P", "P", "P", "B", "B", "B", "B", "B", "B", "P", "P", "P", "P", "P", "P", "B", "B", "B", "B", "B", "B", "P", "P", "P", "P", "P", "P", "B", "B", "B", "B", "B", "B", "P", "P", "P", "P", "P", "P", "B", "B", "B", "B", "B", "B", "P", "P", "P", "P", "P", "P", "Pt", "Pt", "Pt", "Pt", "Pt", "Pt", "P", "Ti", "Ti", "Ti", "Pt", "Pt", "Pt", "Pt", "Pt", "Pt", "Pt", "Pt", "Pt", "Pt", "Pt", "Ti", "Ti", "Ti", "Pt", "Pt", "Pt", "Pt", "Pt", "Pt", "Pt", "Pt", "Pt", "Ti", "Ti", "Ti"], "cartesian_positions_angstrom": [[5.026, 2.295, -14.87], [4.988, 7.26, -14.87], [2.954, 5.554, -14.878], [0.729, 3.952, -14.824], [0.702, 8.872, -14.709], [2.932, 0.65, -14.557], [0.77, 6.37, -13.692], [2.926, 3.228, -13.562], [0.57, 1.551, -13.474], [2.928, 7.875, -13.334], [5.06, 4.652, -13.337], [5.022, 9.373, -12.821], [4.969, 6.791, -12.153], [4.847, 2.246, -11.909], [1.473, 4.694, -11.816], [1.071, 8.139, -11.726], [2.124, 1.557, -11.638], [4.88, 0.214, -10.444], [1.516, 6.37, -10.288], [1.624, 3.218, -10.155], [1.619, 9.617, -10.126], [4.759, 5.928, -10.111], [4.822, 3.598, -10.082], [3.295, 9.612, -9.168], [6.378, 0.051, -9.13], [3.137, 6.348, -9.11], [6.38, 6.347, -9.067], [0.019, 3.24, -9.026], [3.209, 3.253, -9.018], [3.243, 7.995, -8.016], [6.376, 8.013, -8.005], [3.238, 1.599, -7.969], [6.387, 1.618, -7.941], [3.147, 4.819, -7.872], [0.039, 4.81, -7.865], [1.605, 8.016, -6.874], [1.61, 1.601, -6.83], [4.808, 8.001, -6.827], [4.804, 1.605, -6.796], [4.8, 4.814, -6.784], [1.597, 4.81, -6.723], [1.604, 3.189, -5.652], [1.605, 6.436, -5.666], [1.603, -0.006, -5.703], [4.799, 3.204, -5.662], [4.811, 6.418, -5.666], [4.804, -0.007, -5.683], [3.202, -0.004, -4.546], [3.204, 3.199, -4.523], [3.206, 6.42, -4.532], [6.411, -0.006, -4.547], [6.405, 3.198, -4.528], [6.412, 6.42, -4.531], [3.205, 1.602, -3.399], [3.205, 4.807, -3.399], [3.205, 8.012, -3.399], [6.409, 1.602, -3.399], [6.409, 4.807, -3.399], [6.409, 8.012, -3.399], [4.807, 8.012, -2.266], [4.807, 1.602, -2.266], [4.807, 4.807, -2.266], [1.602, 8.012, -2.266], [1.602, 1.602, -2.266], [1.602, 4.807, -2.266], [4.807, 9.614, -1.133], [4.807, 3.205, -1.133], [4.807, 6.409, -1.133], [1.602, 9.614, -1.133], [1.602, 3.205, -1.133], [1.602, 6.409, -1.133], [0.0, 6.409, 0.0], [0.0, 0.0, 0.0], [0.0, 3.205, 0.0], [3.205, 6.409, 0.0], [3.205, 0.0, 0.0], [3.205, 3.205, 0.0], [0.0, 8.012, 1.133], [0.0, 1.602, 1.133], [0.0, 4.807, 1.133], [3.205, 8.012, 1.133], [3.205, 1.602, 1.133], [3.205, 4.807, 1.133], [1.602, 4.807, 2.266], [1.602, 8.012, 2.266], [1.602, 1.602, 2.266], [4.807, 4.807, 2.266], [4.807, 8.012, 2.266], [4.807, 1.602, 2.266], [1.602, 6.409, 3.399], [1.602, 0.0, 3.399], [1.602, 3.205, 3.399], [4.807, 6.409, 3.399], [4.807, 0.0, 3.399], [4.807, 3.205, 3.399], [3.193, 3.198, 4.533], [3.193, 6.407, 4.534], [3.196, -0.002, 4.531], [0.014, 3.204, 4.539], [0.013, 6.414, 4.541], [0.008, 0.002, 4.542], [3.19, 4.798, 5.661], [3.182, 8.014, 5.664], [3.195, 1.595, 5.669], [0.025, 4.808, 5.669], [0.01, 8.019, 5.685], [0.019, 1.603, 5.681], [4.809, 4.801, 6.74], [4.783, 8.012, 6.764], [4.806, 1.614, 6.772], [1.618, 1.587, 6.855], [1.615, 4.801, 6.854], [1.61, 8.02, 6.861], [4.774, 6.386, 7.848], [4.796, 0.009, 7.878], [4.814, 3.228, 7.881], [1.606, 6.414, 8.004], [1.63, 3.181, 8.002], [1.623, 0.002, 8.049], [6.314, 6.378, 9.019], [6.379, 3.164, 9.064], [6.34, 9.594, 9.075], [3.28, 3.24, 9.099], [3.267, 6.408, 9.106], [3.294, 0.041, 9.16], [5.994, 7.949, 10.114], [6.272, 4.774, 10.123], [3.663, 8.006, 10.173], [6.06, 1.569, 10.182], [3.673, 1.695, 10.244], [3.268, 4.824, 10.307], [1.405, 5.147, 11.664], [4.966, 4.615, 12.027], [0.578, 7.783, 12.158], [2.932, 2.614, 12.286], [0.584, 1.196, 12.313], [3.203, 7.888, 12.405], [5.295, 9.275, 12.912], [0.752, 3.556, 13.599], [5.199, 6.71, 13.643], [2.777, 0.436, 13.665], [2.986, 5.299, 13.774], [4.984, 1.953, 13.882], [0.786, 6.079, 15.044], [5.117, 4.402, 15.041], [2.868, 2.882, 15.102], [2.887, 7.699, 15.08], [0.806, 1.206, 15.109], [5.12, 9.15, 15.185], [5.076, 6.787, 16.514], [0.774, 3.644, 16.548], [2.91, 0.426, 16.532], [2.93, 5.232, 16.491], [5.034, 2.035, 16.581], [0.816, 8.392, 16.493], [5.05, 4.42, 17.945], [0.757, 1.236, 17.952], [2.949, 7.593, 17.931], [2.893, 2.847, 17.958], [5.062, 9.228, 17.943], [0.8, 6.009, 17.96], [2.972, 5.206, 19.417], [5.0, 2.061, 19.403], [0.808, 8.418, 19.328], [0.755, 3.617, 19.472], [2.92, 0.417, 19.346], [5.058, 6.806, 19.398]]}}], "notes_on_the_results": {"notes": ["in cell 1 the two interfaces together are rich in the semiconductor's anions, as the search could choose among a face's endings and add atoms; a real contact with fewer to draw on could have another barrier", "the chemical potentials given are in the middle of the range that the two crystals allow; the search could add or remove atoms at those, as if from a reservoir, and the interface energy includes what that gained; had the two crystals been their only source, with pure elements left over, the same cells would give about 2.1 J/m², or less if those elements reacted in turn"]}, "run_times": ["structure search with the learned potential PET-MAD (167 atoms): 766 s on 16 vCPUs (AMD EPYC).", "r²SCAN relaxation in our DFT code (167 atoms): 210 s on 16 vCPUs (AMD EPYC).", "r²SCAN single point in our DFT code (167 atoms): 731 s on 16 vCPUs (AMD EPYC)."]}